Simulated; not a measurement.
{"property": "binding of a point defect to a dislocation", "host": "GaAs", "host_structure": "zinc-blende", "dislocation": "30° Shockley partial", "burgers_vector": "1/6⟨112⟩, 2.31 Å long", "line": "⟨110⟩", "glide_plane": "{111}", "core": "Ga core", "form": "glide set, with its core atoms paired along the line", "defect": "O in place of As", "series": ["Substitutes for As, and its vacancy, at the 30° Shockley partial (Ga core) in GaAs, by defect", "O in place of As at the dislocations of GaAs, by dislocation"], "definition": "The defect's energy in the perfect crystal less that at its best place found at the core, each over the same cell without it, so that a positive value means attraction. The defect is defined by the atoms added and removed, and may take any shape. The main value has the Fermi level at the middle of each method's own gap, and on each side the charge that HSE06 makes stable there, among those found. The cores' own bands keep their filling.", "cell": "A periodic cell of 576 atoms, 16.0 Å long along the line, has two straight dislocations of opposite sign, joined by a ribbon of intrinsic stacking fault. Each lies 19 Å from the nearest other, and the cell was strained to cancel its mean stress, except along the line. The two cores are chemically unlike, and can carry opposite charges, which shifts each one's electrostatic potential. One dislocation takes the defect.", "method": "Plane-wave PAW DFT in our DFT code, at 0 K, with no vibrations or spin–orbit coupling. Every run has a cutoff of 330 eV (the middle of its fade, and below the program's default for many elements), with our DFT code's larger frozen core for As, and Gaussian smearing of 0.01 eV. r²SCAN relaxed the structures, at its own lattice. The values in HSE06 and a dielectric-dependent r²SCAN hybrid (8.6% exact exchange, which is 1/ε∞ in r²SCAN) are single points on those. Each supercell's energy follows our DFT code's search for lower electronic states, magnetic ones included. The reference is a perfect supercell of 576 atoms with the same length along the line. Forces are under 0.02 eV/Å, at the k-point (¼, ¼, ¼). Charged cells have Kumagai and Oba's correction, with r²SCAN's static permittivity (a mean of 13.7), and the two cells are aligned by the potential at the atoms farthest from the cores. A charge counts only where our own test finds its carriers bound to the defect, and not spread through the cell or along a core. A carrier that only a hybrid's own relaxation would trap is missed.", "search": "At the core the learned potential PET-MAD made 68 relaxations, from unlike sites and from random leaps. At each charge of the main search another learned potential relaxed 48 starts. DFT relaxed 21 structures: the lowest of those and some sites picked for their strain or bonding, and at other charges its own lowest and some with a bond opened. The perfect crystal was searched likewise, with 12 in DFT.", "known_errors": "This kind of calculation missed its small check against measurements. In Si, r²SCAN binds neutral O 44% and neutral B 90% more strongly than measured, and neutral Au 53% more weakly, though measurements average over sites. A weaker check of sites, mostly against images of nitride alloys, passed with 9 of 10: in eight cases in GaN, AlN and diamond (four from one experiment) r²SCAN puts the solute on the observed side of the core, as its size alone would, and in GaN it picks the dislocation that gathers more Al, but not the one that gathers more Mg. Binding energies in other hosts, and the charge levels, are unchecked. In 15 repeats, a cell with 1.8 times the atoms changed r²SCAN's binding by 0.025 eV (3%) on average, and by up to 0.08 eV (20%) for a charged dopant in GaAs. In 5, a longer line changed it by 0.016 eV (1%) on average. In 29 random cases, two searches from different seeds, one twice as wide and neither with exchanges of atoms, gave main values within 0.05 eV in 25. For a vacancy and an interstitial in SiC they differed by 0.6 and 0.7 eV (19 and 66%). In 6 cases the energy at some charge differed by over 0.1 eV, so the other charges and the levels are less sure. On 67 bindings in 14 semiconductors, r²SCAN in VASP differed by 0.024 eV (2%) on average, and at most by 0.18 eV (43%), for Cu in InP. That leaves out five in which VASP ended in another spin state, and those in which it gave no value. In 58 tests of r²SCAN, PBEsol and RPBE on small cells, these settings gave forces within 0.5% of those at 600 eV with the default cores.", "doubts": ["A charged defect's binding here includes the electrostatic potential of a charged line, which depends on the distance to the other core, and in a real crystal on its screening."], "charge": {"at_the_core": 1, "in_the_perfect_crystal": 1}, "binding_energy_eV": {"r²SCAN": 0.95, "HSE06": 0.98, "dielectric-dependent r²SCAN hybrid": 1.0}, "agreement": "All find attraction. They span 0.05 eV, or 5% of their mean size.", "by_charge": {"+1": {"r²SCAN at the core": "3 Ga at 1.94–2.02 Å, 0.0 μB", "r²SCAN in the perfect crystal": "3 Ga at 2.01–2.02 Å, 0.0 μB", "binding_eV": {"r²SCAN": 0.95, "HSE06": 0.98}}, "0": {"r²SCAN at the core": "3 Ga at 1.91–1.96 Å, 1.0 μB", "r²SCAN in the perfect crystal": "3 Ga at 2.00 Å, 1.0 μB", "binding_eV": {"r²SCAN": 0.86, "HSE06": 0.85}}, "−1": {"r²SCAN at the core": "3 Ga at 1.90–1.94 Å, 0.0 μB", "r²SCAN in the perfect crystal": "3 Ga at 1.93–2.04 Å, 0.0 μB", "binding_eV": {"r²SCAN": 0.82, "HSE06": 0.8}}, "−3": {"r²SCAN at the core": "changes the other dislocation's bonds, probably by passing carriers to it", "r²SCAN in the perfect crystal": "leaves electrons in a band"}}, "charge_levels": {"about": "Transitions between the charges that count, in eV above the perfect crystal's valence edge, so with no shallow, hydrogen-like ones. HSE06 has only the charges that r²SCAN makes stable, or nearly so, in or near its gap, at the core or in the crystal. The core's are given only within the window in which the clean core stays neutral, as judged by the clean array's bands and by opening a bond to trap two carriers.", "r²SCAN": {"crystal's_gap": 0.96, "in_the_perfect_crystal": {"+1/−1": 0.71}, "window": [0.18, 0.88], "at_the_core": {"+1/−1": 0.78}, "binding_eV_with_the_Fermi_level_at_the_window's_ends": [0.95, 0.82]}, "HSE06": {"crystal's_gap": 1.36, "in_the_perfect_crystal": {"+1/−1": 0.96}, "window": [0.42, 1.27], "at_the_core": {"+1/−1": 1.05}, "binding_eV_with_the_Fermi_level_at_the_window's_ends": [0.98, 0.8]}}, "by_place": {"about": "r²SCAN's binding at each unlike place that it relaxed, with the charge +1 there and in the perfect crystal.", "columns": ["x from the core's middle (Å)", "y", "the clean site's volume (% over the crystal's)", "nearest atoms", "binding (eV)"], "rows": [[0.4, 3.0, 0.1, "3 Ga at 1.94–2.02 Å", 0.95], [1.3, 0.3, 0.6, "3 Ga at 1.92–1.97 Å", 0.87], [-1.9, -0.6, -0.2, "3 Ga at 1.95–2.04 Å", 0.8], [2.4, 0.2, 0.6, "3 Ga at 1.96–2.01 Å", 0.78], [-0.8, 6.2, -2.5, "3 Ga at 1.98–2.00 Å", 0.56], [-0.1, -3.8, 4.4, "3 Ga at 1.98–2.03 Å", 0.4], [2.6, 0.1, 9.2, "2 Ga at 1.87 Å", 0.15], [9.0, -10.4, 0.1, "3 Ga at 2.01 Å", 0.05, "between the dislocations"]]}, "structures_in_r²SCAN": {"about": "Of the main states. Atoms are given in Å from the guest, with z along the line, and at the core y normal to {111}. The crystal's nearest neighbours are 2.45 Å apart. A Löwdin charge depends on its basis, and suits only a comparison of the two places.", "clean_core": {"period_ang": 8.02, "in_8.02_ang_of_line": {"rings_of_3_4_5_or_7_atoms": {"5": 3}, "atoms_without_their_four_usual_neighbours": {"Ga bonded to 3 As and 1 Ga": 2}}, "shortest_and_longest_bonds_ang": {"Ga–As": [2.41, 2.56], "Ga–Ga": [2.48, 2.48]}, "least_and_greatest_bond_angle_deg": [88, 129]}, "at_the_core": {"ang_from_the_core's_middle": 3.0, "side": "the extra half-plane's (compressed)", "clean_site's_Voronoi_volume_percent_over_the_crystal's": 0.1, "clean_site's_neighbours": {"Ga": 4}, "electron's_potential_energy_at_the_clean_site_over_the_far_atoms'_eV": 0.36, "nearest_atoms": "3 Ga at 1.94–2.02 Å", "ang_off_its_site": 0.63, "host_atoms_that_moved_over_0.3_bonds": 0, "Lowdin_charge_e": -0.68, "moment_added_to_the_cell_muB": 0.0, "charge_correction_eV": 0.06, "atoms": ["O 0.00 0.00 0.00", "Ga 1.79 0.70 0.25", "Ga -1.19 0.81 -1.32", "Ga -0.16 -1.98 -0.35", "As -0.27 0.09 -3.47", "As 3.11 -0.09 -1.68", "Ga -1.68 0.98 3.02", "Ga -0.32 -2.24 -2.81", "As -3.52 -0.07 -1.16", "As 2.95 -0.03 2.30", "As 1.96 3.17 0.44", "As 1.85 -3.28 0.18", "As -1.39 3.25 -1.35", "As -2.13 -3.13 0.91", "Ga 2.02 0.82 -3.64", "Ga 3.03 -2.57 -1.86"]}, "in_the_perfect_crystal": {"nearest_atoms": "3 Ga at 2.01–2.02 Å", "ang_off_its_site": 0.49, "host_atoms_that_moved_over_0.3_bonds": 0, "Lowdin_charge_e": -0.67, "moment_added_to_the_cell_muB": 0.0, "charge_correction_eV": 0.06, "atoms": ["O 0.00 0.00 0.00", "Ga 0.32 -1.99 0.00", "Ga -0.67 0.81 -1.72", "Ga -0.67 0.81 1.72", "Ga 3.19 1.13 0.00", "As -3.02 0.13 1.97", "As -3.02 0.13 -1.97", "As -1.88 -3.07 0.00", "As -0.66 3.31 1.93", "As -0.66 3.31 -1.93", "As 1.56 -2.99 1.94", "As 1.56 -2.99 -1.94", "As 0.45 0.15 3.88", "As 0.45 0.15 -3.88", "Ga -4.21 0.97 0.00", "Ga -3.05 -2.31 2.01", "Ga -3.05 -2.31 -2.01"]}}, "run_times": ["r²SCAN relaxation of the host alone in the dipole's cell, with a search for lower electronic states, in our DFT code (576 atoms): 48 s on one H200.", "a search of a defect's sites and shapes, with the learned potential PET-MAD, 2 runs (576 atoms): 295 to 363 s each on 16 vCPUs (AMD EPYC).", "r²SCAN relaxation of the defect in the dipole's cell, with a search for lower electronic states, in our DFT code, 10 runs (576 atoms): 44 to 105 s each on one H200.", "r²SCAN relaxation of the defect in the dipole's cell, with a search for lower electronic states, in our DFT code, 11 runs (576 atoms): 52 to 282 s each on one H100.", "relaxations with a learned potential, and not DFT, 8 runs (576 atoms): 5 to 11 s each on one shared H100.", "r²SCAN relaxation of the host after the guest has left, in the dipole's cell, with a search for lower electronic states, in our DFT code, 3 runs (576 atoms): 57 to 64 s each on one H100.", "r²SCAN relaxation of the host after the guest has left, in the dipole's cell, with a search for lower electronic states, in our DFT code (576 atoms): 47 s on one H200.", "HSE06 single point of the defect in the dipole's cell, with a search for lower electronic states, in our DFT code, 2 runs (576 atoms): 102 s each on one H200.", "HSE06 single point of the host alone in the dipole's cell, with a search for lower electronic states, in our DFT code (576 atoms): 93 s on one H100.", "HSE06 single point of the defect in the dipole's cell, with a search for lower electronic states, in our DFT code, 2 runs (576 atoms): 112 to 113 s each on one H100.", "r²SCAN relaxation of carriers that the clean core traps, in the dipole's cell, with a search for lower electronic states, in our DFT code, 2 runs (576 atoms): 45 to 261 s each on one H200.", "HSE06 single point of carriers that the clean core traps, in the dipole's cell, with a search for lower electronic states, in our DFT code (576 atoms): 93 s on one H200.", "dielectric-dependent r²SCAN hybrid single point of the defect in the dipole's cell, with a search for lower electronic states, in our DFT code (576 atoms): 128 s on one H200.", "dielectric-dependent r²SCAN hybrid single point of the host alone in the dipole's cell, with a search for lower electronic states, in our DFT code (576 atoms): 113 s on one H200.", "r²SCAN relaxation of the host alone in the perfect supercell, with a search for lower electronic states, in our DFT code (576 atoms): 41 s on one H100.", "r²SCAN relaxation of the defect in the perfect supercell, with a search for lower electronic states, in our DFT code, 6 runs (576 atoms): 46 to 66 s each on one H100.", "r²SCAN relaxation of the defect in the perfect supercell, with a search for lower electronic states, in our DFT code, 6 runs (576 atoms): 40 to 101 s each on one H200.", "HSE06 single point of the defect in the perfect supercell, with a search for lower electronic states, in our DFT code (576 atoms): 98 s on one H200.", "HSE06 single point of the host alone in the perfect supercell, with a search for lower electronic states, in our DFT code (576 atoms): 87 s on one H200.", "HSE06 single point of the defect in the perfect supercell, with a search for lower electronic states, in our DFT code, 2 runs (576 atoms): 108 to 115 s each on one H100.", "dielectric-dependent r²SCAN hybrid single point of the defect in the perfect supercell, with a search for lower electronic states, in our DFT code (576 atoms): 125 s on one H100.", "dielectric-dependent r²SCAN hybrid single point of the host alone in the perfect supercell, with a search for lower electronic states, in our DFT code (576 atoms): 114 s on one H200."]}